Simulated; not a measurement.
{"fragment": "CH3C", "formula": "C2H3", "face": "NbSi₂(10-12)", "about": "Part of a network of reactions for the thermal atomic layer deposition of NbSi2 on itself. The slab was cut from the crystal at rev-vdW-DF2's lattice (a = 4.810, c = 6.607 Å), and is 7.6 Å thick, with its lowest 52% of atoms held and Si outermost. In rev-vdW-DF2 it had the lowest surface energy, by only 1 to 3%, of 24 endings of 6 low-index faces that aren't polar, each in its smallest cell, at chemical potentials midway between those of the film's equilibria with its two neighbouring solids. In rev-vdW-DF2's tests of this slab with Cl, CO and an adatom, a finer k-mesh than the energies' moved an energy of adsorption by up to 0.006 eV (0.5%), a wider cell (where the site was the same) by 0.01 eV (1.0%), and more held layers by 0.03 eV (2.5%), where the percentages are of those energies' mean size.", "method": "Plane-wave PAW DFT. rev-vdW-DF2 made the structures and vibrations, from starts that learned potentials proposed, and r²SCAN+rVV10, optB88-vdW and RPBE are single points on those structures. optB88-vdW is close kin to rev-vdW-DF2, so their agreement shows little, and RPBE has no dispersion, so it binds large fragments too weakly. A star marks what is adsorbed. Each fragment is alone in its cell on a clean face, where a film that grows is crowded and rough. Energies are electronic, with no zero-point energy unless they say so. The slab is Nb27Si60, with its lowest 45 atoms held, in a cell of 1.53 nm² by 22.5 Å, with a dipole correction. Its k-mesh is 2×2 shifted for structures and 3×3 shifted for energies, which are extrapolated from a Gaussian smearing of 0.2 eV. Each energy had a search for lower electronic states. rev-vdW-DF2's also tested for a magnet, and the other methods have spin only where it found one. Free molecules and solids were relaxed in rev-vdW-DF2 too, in cells and meshes of their own, and each method has one cutoff for them and the slab. Atoms count as bonded within 1.22 times the sum of their covalent radii plus 0.1 Å, and hollows of different stacking aren't told apart. Wavenumbers are with the slab held still, so by the reduced mass the stretch of a bond to one of its atoms is too low, by up to about half where that atom is much the lighter.", "search": "The learned potential PET-MAD relaxed 40 starts, which were made by docking it at random sites. It then tried 16 changes to the lowest. Another learned potential relaxed 96 more starts. DFT relaxed 3 of the proposed structures.", "known_errors": ["Against 9 binding energies of H, O and small molecules on Ru, Rh and Ir, derived from measurements, the mean absolute error was 0.33 eV (29% of the mean size) in rev-vdW-DF2, 0.49 (43%) in r²SCAN+rVV10, 0.33 (29%) in optB88-vdW and 0.29 (25%) in RPBE. In rev-vdW-DF2, all of them were too strong. RPBE's error is mostly that of NH₃ and two alkanes, which it binds too weakly or not at all. In rev-vdW-DF2, 7 differences between them of over 0.2 eV (0.61 on average) were 25% off, and 100% had the right sign. So rev-vdW-DF2 missed our pass mark (0.2 eV and 25%, with differences under 50% off and 85% right in sign). Trends between faces are barely tested. No measured case had a halogen, a precursor or a large ligand, or was on Mo or a compound.", "A random 75 early fragments were searched again, about three times as hard and from another seed. In rev-vdW-DF2 that found a state over 0.1 eV lower (3% of a mean formation energy) in 6 of them, by at most 0.8 eV. The larger ones among them had had about 50 to 65 starts on PET-MAD, where later ones have 112."], "formation_energy_eV": {"reaction": "2 CH4(g) → CH3C* + 2.5 H2(g)", "rev-vdW-DF2": 1.33, "r²SCAN+rVV10": 1.51, "optB88-vdW": 1.31, "RPBE": 2.03, "range": "0.72 eV, 47% of their mean size (0.20 eV without RPBE)", "signs": "agree"}, "in_rev-vdW-DF2": {"bonded": "C to 1 Nb and 2 Si", "bonds_to_the_slab_Å": {"C1–Si(s)": [1.84, 1.89], "C1–Nb(s)": [2.32]}, "own_bonds_Å": {"C1–C2": 1.52, "C2–H3": 1.1, "C2–H4": 1.1, "C2–H5": 1.1}, "bader_charge_e": -1.63, "bader_charges_e": {"C1": -1.69, "C2": 0.04, "H3": 0.0, "H4": 0.0, "H5": 0.01}, "work_function_eV": {"clean": 4.98, "with_it": 4.83}, "d_band_centre_of_the_bonded_atoms_when_clean_eV": 0.59, "largest_move_of_a_slab_atom_Å": 0.53, "wavenumbers_cm-1": "140 178 189 335 387 619 988 1022 1044 1347 1422 1423 2903 2962 2972", "poses_and_their_eV_above_it_on_the_structures_mesh": [["C to 1 Nb and 2 Si", 0.0], ["C to 1 Nb and 2 Si", 0.09], ["C to 2 Nb and 1 Si", 0.17]], "structure_Å": "C1 0.00 0.00 0.35; C2 0.52 -0.41 1.72; H3 0.02 -1.33 2.08; H4 1.60 -0.63 1.68; H5 0.36 0.38 2.47; Nb(s) -0.14 -1.33 -1.55; Si(s) 0.80 1.32 -0.65; Si(s) -1.87 0.00 0.07"}, "run_times": ["a search for a fragment's poses with the learned potential PET-MAD (92 atoms): 173 s on 16 vCPUs (AMD EPYC).", "relaxations with a learned potential, and not DFT (92 atoms): 7 s on one shared H100.", "rev-vdW-DF2 relaxation of a slab, 4 runs (87 to 92 atoms): 33 to 83 s each on 16 vCPUs (AMD EPYC).", "rev-vdW-DF2 single point on a slab, with a search for lower electronic states, 3 runs (87 to 92 atoms): 16 to 529 s each on 16 vCPUs (AMD EPYC, Intel Xeon).", "r²SCAN+rVV10 single point on a slab, with a search for lower electronic states, 2 runs (87 to 92 atoms): 126 to 303 s each on 16 vCPUs (AMD EPYC, Intel Xeon).", "optB88-vdW single point on a slab, with a search for lower electronic states, 2 runs (87 to 92 atoms): 36 to 59 s each on 16 vCPUs (AMD EPYC).", "RPBE single point on a slab, with a search for lower electronic states, 2 runs (87 to 92 atoms): 31 to 54 s each on 16 vCPUs (AMD EPYC, Intel Xeon).", "rev-vdW-DF2 force constants of an adsorbate by finite differences in the DFT code (92 atoms): 444 s on 16 vCPUs (AMD EPYC)."]}